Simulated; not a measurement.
{"formula": "ZnNiP2O7", "space_group": "P-1", "property": "refractive index and optical absorption", "method": {"name": "r²SCAN+U by independent particles, moved to HSE06's gap, without excitons, local fields, phonons or spin–orbit coupling", "program": "dft", "known_error": "We have no test on magnets, and in our tests on 54 other crystals with direct gaps over 1.2 eV, it missed the refractive index measured below the gap by 3% on average."}, "notes": ["In a magnet one shift for all transitions is crude, and those within an ion's own shell, which colour many such crystals, are missing.", "The onsets share the error of HSE06's gap. In our tests on 44 magnetic insulators of 3d metals, HSE06 missed the measured gap, mostly an edge of absorption, by 0.7 eV on average, and was usually too wide.", "The remaining notes are on the crystal's structure and ground state.", "In our tests on oxides of divalent Mn or Ni, the gap in r²SCAN with a U was mostly too narrow, by up to 1.8 eV.", "r²SCAN+U can choose the wrong magnetic order, or give one to a crystal that really has none."], "caution": "The crystal's structure or ground state is in some doubt; see the notes after the results.", "values": {"refractive_index_at_long_wavelengths": 1.7, "electronic_permittivity": 2.91, "refractive_index_at_589_nm": 1.72, "refractive_index_at_589_nm_by_polarisation": {"at 29° from c": 1.7, "at 46° from a": 1.72, "at 29° from b": 1.74}, "birefringence_at_long_wavelengths": 0.04, "birefringence_at_589_nm": 0.042, "abbe_number": 65, "onset_of_direct_absorption_at_1_per_μm_eV": 5.25, "onset_above_band_gap_eV": 0.16, "onset_of_direct_absorption_at_10_per_μm_eV": 7.19, "direct_absorption_at_589_nm_per_μm": 0, "efficiency_of_an_ideal_solar_cell_0.5_μm_thick_by_direct_absorption_percent": 0.0}, "structure": {"cell": {"a": 5.489, "b": 6.316, "c": 7.317, "alpha": 82.45, "beta": 87.28, "gamma": 71.86}, "sites": [["Zn", "2i", 0.1785, 0.3452, 0.3424], ["Ni", "2i", 0.2354, 0.8379, 0.8037], ["P", "2i", 0.2699, 0.8046, 0.3901], ["P", "2i", 0.3083, 0.3134, 0.9058], ["O", "2i", 0.1098, 0.0463, 0.3272], ["O", "2i", 0.1099, 0.6457, 0.4289], ["O", "2i", 0.1395, 0.5494, 0.8334], ["O", "2i", 0.1902, 0.1324, 0.889], ["O", "2i", 0.4058, 0.3082, 0.0993], ["O", "2i", 0.4383, 0.7225, 0.2179], ["O", "2i", 0.438, 0.7923, 0.5545]], "relaxed_in": "r²SCAN+U (U = 2.4 eV on Ni)", "starting_structure": "a calculated one from the Materials Project"}, "ground_state": {"method": "r²SCAN+U", "program": "dft", "energy_above_hull_meV_per_atom": 16, "magnetic_order": "antiferromagnetic"}, "notes_on_the_results": {"notes": ["Every transition is moved up by 1.29 eV, which makes the least direct gap 5.11 eV, as in HSE06. The band gap in HSE06 is 5.08 eV, and without phonons nothing is absorbed between the two.", "The transition across r²SCAN+U's least direct gap is forbidden or nearly so: its Kane energy 2|p|²/m is under 0.01 eV. No transition at that point up to 3.0 eV higher has a mean Kane energy of 1 eV.", "Some polarisation reaches 1 per μm at 5.19 eV, and at 5.71 eV all of them do, a spread of 0.52 eV. The first polarisation lies at 7° from b and the last at 38° from a, 81° apart.", "The remaining notes are on the crystal's structure and ground state.", "The crystal lies 16 meV per atom above another structure of this formula, one from the Materials Project in space group P2_1/c."]}, "run_times": {"this_property": ["HSE06 single point with band energies (44 atoms, 12 k-points, bands at 5 k-points, spin-polarised): 87 s on 16 vCPUs (AMD EPYC).", "r²SCAN+U single point with independent-particle optics (44 atoms, 90 k-points, 296 bands, k·p interpolation between the k-points, spin-polarised): 4.3 min on 16 vCPUs (AMD EPYC).", "r²SCAN+U single point with independent-particle optics (44 atoms, 90 k-points, 1 k-point for the optics, 89 empty bands, spin-polarised): 3.7 min on 16 vCPUs (AMD EPYC).", "Together these used 2.5 vCPU-hours."]}}